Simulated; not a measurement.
{"formula": "BaIn6Ga2", "space_group": "P4/mmm", "property": "orbital make-up of the electronic states", "method": {"name": "r²SCAN, with Löwdin's projections of the states", "program": "our DFT code", "known_error": "In our tests on 61 crystals, our DFT code and VASP agreed within 0.05 eV on a centre and 1 point on a share nine times in ten, but another choice of orbitals often changes a share by 10 to 60% of itself, and typically moves a centre by 0.1 eV, or by 0.3 for an early metal's d and 0.7 for a metal's p."}, "notes": ["Our DFT code projects the states on free atoms' orbitals, made orthogonal by Löwdin's method, and our own script averages over energy, so counts and shares are approximate.", "A shell's centre is the mean energy of the middle 80% of its filled states, over all its element's atoms, and its marks are the means around their 10% and 90% points. Its count includes its share of the bonds, so a formally empty shell has one too.", "Energies are from the Fermi level, and states are counted down to −17 eV. A shell may have gaps between its marks, so its centre is a mean and needn't be a level. Weight in a distant band can pull a mark far out, and the centre too.", "Densities of states are of both spins, and are converged to about 5%, except beside narrow peaks and in dips. Those at the Fermi level are averaged over about 0.1 eV, so beside a steep edge they take in its tail.", "The rest of the states lies in shells that aren't named, such as most elements' outer s, or in no orbital, as between the atoms. Most metals' empty p shells aren't projected on, so their neighbours' counts and shares take in part of that weight.", "The empty d shell of Ba is projected on for the shares, and not for the counts.", "The d shell of Ba is wide enough to take in part of the neighbours' states, so its weight at the Fermi level can be too high.", "These states are calculated without spin–orbit coupling, which would split Ba 5p and In 5p."], "values": {"filled_shells": {"Ba 5p": {"electrons_per_atom": 5.9, "centre_eV": -13.9, "lower_mark_eV": -14.0, "upper_mark_eV": -13.2}, "In 5s": {"electrons_per_atom": 1.2, "centre_eV": -4.71, "lower_mark_eV": -8.6, "upper_mark_eV": -0.9}, "In 5p": {"electrons_per_atom": 1.8, "centre_eV": -3.47, "lower_mark_eV": -8.0, "upper_mark_eV": -0.5}, "Ga 4s": {"electrons_per_atom": 1.2, "centre_eV": -6.23, "lower_mark_eV": -8.8, "upper_mark_eV": -2.1}, "Ga 4p": {"electrons_per_atom": 2.4, "centre_eV": -2.89, "lower_mark_eV": -7.7, "upper_mark_eV": -0.4}}, "states_at_the_fermi_level_per_eV_per_atom": 0.49, "mean_states_per_eV_per_atom_in_ranges_from_the_fermi_level": {"−1.5 to 0 eV": 0.45, "−0.3 to 0 eV": 0.53, "0 to 0.3 eV": 0.5, "0 to 1.5 eV": 0.44}, "shares_at_the_fermi_level_percent": {"In 5p": 41, "In 5s": 22, "Ga 4p": 18, "Ba 5d": 14, "Ga 4s": 2, "the rest": 3}, "states_at_the_fermi_level_per_eV_per_atom_of_its_element": {"Ba 5d": 0.62, "In 5s": 0.16, "In 5p": 0.3, "Ga 4s": 0.043, "Ga 4p": 0.39}}, "structure": {"cell": {"a": 4.674, "c": 10.845}, "sites": [["Ba", "1a", 0, 0, 0], ["In", "1b", 0, 0, 0.5], ["In", "1d", 0.5, 0.5, 0.5], ["In", "4i", 0, 0.5, 0.277], ["Ga", "2h", 0.5, 0.5, 0.1182]], "relaxed_in": "r²SCAN", "starting_structure": "a calculated one from the Alexandria database"}, "ground_state": {"method": "r²SCAN", "program": "our DFT code", "energy_above_hull_meV_per_atom": 80, "magnetic_order": "none"}, "notes_on_the_results": {"notes": ["Within 1.5 eV of the Fermi level the density of states, per eV and atom and averaged over about 0.1 eV, is highest (0.57) at −0.25 eV. Within 1.5 eV of the Fermi level it is lowest (0.31) at −1.05 eV."]}, "run_times": {"this_property": ["Our DFT code, r²SCAN single point with density of states, 2 runs (9 atoms, 256 k-points, 1,176-point k-mesh for the density of states): 18 to 21 s each on 16 vCPUs (AMD EPYC).", "Of these, the runs added for the analysis of the shells (methods run: r²SCAN) used 5.6 vCPU-minutes.", "Of these, the runs added for the analysis of the Fermi level (methods run: r²SCAN) used 4.8 vCPU-minutes.", "A calculation may also rest on runs that weren't added for it."]}}